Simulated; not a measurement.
{"formula": "Ti6CN2", "space_group": "P4_2/mnm", "property": "plasma frequency and Fermi velocity", "method": {"name": "r²SCAN", "program": "The DFT code and BoltzTraP2 26.3.1", "known_error": "In our tests on 28 metals, its plasma frequencies missed the measured ones by 13% in the median and were mostly too high, most of all in the magnets Fe and FeSn, at 1.7 and 2.6 times the measured."}, "notes": ["BoltzTraP2 interpolated the bands from 1477 irreducible k-points. The sums over the Fermi surface are at 300 K, without spin–orbit coupling. The plasma frequency is Drude's, unscreened. All electrons are taken to have one mean free path λ, which isn't calculated. Correlations that make electrons heavier are left out."], "values": {"plasma_frequency_eV": 3.31, "rms_fermi_velocity_1e5_m_per_s": 3.3, "resistivity_times_mean_free_path_1e-16_ohm_m2": 15.4, "lowest_plasma_frequency_eV": 2.99, "highest_plasma_frequency_eV": 3.87, "resistivity_times_mean_free_path_along_best_axis_1e-16_ohm_m2": 11.2, "resistivity_times_mean_free_path_along_worst_axis_1e-16_ohm_m2": 18.9}, "structure": {"cell": {"a": 4.958, "c": 9.179}, "sites": [["Ti", "4f", 0.2983, 0.2983, 0], ["Ti", "8j", 0.2972, 0.2972, 0.3302], ["C", "2a", 0, 0, 0], ["N", "4e", 0, 0, 0.3344]], "relaxed_in": "r²SCAN", "starting_structure": "a calculated one from the Alexandria database"}, "ground_state": {"method": "r²SCAN", "program": "dft", "energy_above_hull_meV_per_atom": 0, "magnetic_order": "none"}, "notes_on_the_results": {"notes": ["The plasma frequency is 2.99 eV in the ab plane and 3.87 along c, with a root mean square of 3.31.", "The resistivity times λ is 18.9 × 10⁻¹⁶ Ω m² in the ab plane and 11.2 along c, with a harmonic mean of 15.4."]}, "run_times": {"this_property": ["r²SCAN single point with band energies, 10 runs (18 atoms, 192 k-points): from 10 s (bands at 50 k-points) to 31 s (bands at 738 k-points) on 16 vCPUs (AMD EPYC), summing to 3.7 min.", "BoltzTraP2, band interpolation and Boltzmann transport, 5 runs (18 atoms): from 3 s (10 bands, 50 irreducible k-points) to 15 s (12 bands, 1,477 irreducible k-points) on 4 vCPUs (Intel Xeon), summing to 29 s.", "Together these used 61 vCPU-minutes."]}}